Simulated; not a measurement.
{"formula": "Hf3TiS8", "space_group": "R-3m", "property": "one free layer's structure and bands, and the energy to peel it off the crystal", "method": {"name": "r²SCAN+rVV10, with HSE06 for the gap that is marked so", "program": "dft", "known_error": "In our tests its exfoliation energies lay within the wide scatter of measurements for three crystals and 35% under the one measurement for a fourth, the gaps of 11 monolayers were on average a fifth narrower than tunnelling spectra give on a substrate (which itself narrows them), and the ionisation energies of three dichalcogenides were within 0.15 eV of the usual values on a substrate, so that with the narrow gaps their affinities came out 0.4 to 0.6 eV too large, while wide-gap BN's ionisation energy was 1.5 eV too small. Those tests were all without HSE06."}, "notes": ["The layer's other figures leave out spin–orbit coupling.", "The shortest contact between the crystal's layers is S–S.", "The layer was relaxed with about 14 Å of vacuum between its images, keeping its symmetry, and wasn't tested for distortions or unstable vibrations. Its cell is converged to about 0.3% by its stress, with any steps made between relaxations in fixed cells.", "The space group and the ground state are the bulk crystal's, as are the sizes of the errors in the later notes, though their warnings about the method hold for the layer too."], "caution": "Some of these results are doubtful; see the notes after them.", "structure": {"free_layer": {"layer_group_in_its_standard_setting": "p-3m1", "cell": {"a": 7.165, "b": 7.165, "gamma": 120.0}, "columns": ["element", "x", "y", "height_Å"], "atoms": [["Hf", 0.0, 0.5, 0.0], ["Hf", 0.5, 0.0, 0.0], ["Hf", 0.5, 0.5, 0.0], ["Ti", 0.0, 0.0, 0.0], ["S", 0.3333, 0.6667, -1.457], ["S", 0.3231, 0.1615, -1.419], ["S", 0.8385, 0.1615, -1.419], ["S", 0.8385, 0.6769, -1.419], ["S", 0.1615, 0.3231, 1.419], ["S", 0.1615, 0.8385, 1.419], ["S", 0.6769, 0.8385, 1.419], ["S", 0.6667, 0.3333, 1.457]], "relaxed_in": "r²SCAN+rVV10"}, "bulk_crystal": {"cell": {"a": 7.165, "c": 17.959}, "sites": [["Hf", "9d", 0.5, 0, 0.5], ["Ti", "3b", 0, 0, 0.5], ["S", "6c", 0, 0, 0.2476], ["S", "18h", 0.1615, 0.8385, 0.579]], "relaxed_in": "r²SCAN+rVV10", "starting_structure": "a calculated one from the Alexandria database"}}, "values": {"exfoliation_energy_meV_per_Å2": 16.6, "exfoliation_energy_meV_per_atom": 61, "exfoliation_energy_from_a_better_stacking_meV_per_Å2": 18.7, "layer_band_gap_eV": 1.04, "layer_gap_is_direct": true, "layer_valence_top_at": "Γ", "layer_conduction_bottom_at": "Γ", "layer_band_gap_hse06_eV": 1.61, "layer_band_gap_with_spin_orbit_eV": 0.96, "layer_ionisation_energy_eV": 6.57, "layer_electron_affinity_eV": 5.53, "layer_magnetic_order": "none", "layer_thickness_between_outermost_nuclei_Å": 2.91, "layer_strain_when_freed_percent": 0.0, "layer_spacing_in_the_crystal_Å": 5.99, "shortest_contact_between_layers_Å": 3.7}, "ground_state": {"method": "r²SCAN+rVV10", "program": "dft", "energy_above_hull_meV_per_atom": 21, "magnetic_order": "none"}, "notes_on_the_results": {"notes": ["By an estimate from runs of rigid layers, the crystal would gain 2.2 meV/Å² by sliding its layers to another stacking.", "Where the edges lie is less sure than the gap, since other valleys may come close.", "In HSE06, by the DFT code, at the same positions and without spin–orbit coupling, the layer's gap is 1.61 eV, direct or nearly so. The crystal's gap in HSE06 is 1.39 eV.", "In the DFT code's r²SCAN+rVV10, the layer's gap is 0.96 eV with spin–orbit coupling and 1.04 eV without.", "The remaining notes are on the crystal's structure and ground state.", "The crystal's relaxation began in space group C2/m with 12 atoms in the primitive cell, and ended within 0.03 Å of the higher symmetry of space group R-3m.", "At its size, the gap in r²SCAN+rVV10 is typically 20 to 40% too narrow, by our tests, and can be under half the real one."]}, "run_times": {"this_property": ["r²SCAN+rVV10 single point, 8 runs (12 atoms, 175 k-points): 7 to 16 s each on 16 vCPUs (AMD EPYC), summing to 96 s.", "r²SCAN+rVV10 single point, 3 runs (12 atoms, cell with vacuum): from 11 s (9 k-points) to 19 s (25 k-points) on 4 vCPUs (AMD EPYC), summing to 47 s.", "r²SCAN+rVV10 relaxation in a fixed cell (12 atoms, 25 k-points, cell with vacuum, 3 steps): 8 s on 16 vCPUs (AMD EPYC).", "r²SCAN+rVV10 single point with band energies, 4 runs (12 atoms, 16 k-points, cell with vacuum): from 19 s (bands at 6 k-points) to 21 s (bands at 14 k-points) on 4 vCPUs (AMD EPYC), summing to 81 s.", "HSE06 single point with band energies (12 atoms, 36 k-points, bands at 2 k-points, cell with vacuum): 37 s on 32 vCPUs (AMD EPYC).", "HSE06 single point with band energies (12 atoms, 60 k-points, bands at 4 k-points): 36 s on 16 vCPUs (AMD EPYC).", "r²SCAN+rVV10+SOC single point with band energies (12 atoms, 9 k-points, bands at 7 k-points, cell with vacuum): 12 s on 16 vCPUs (AMD EPYC).", "Together these used 69 vCPU-minutes."]}}